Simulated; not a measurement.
{"formula": "TaRu2Be", "space_group": "Fm-3m", "property": "orbital make-up of the electronic states", "method": {"name": "r²SCAN, with Löwdin's projections of the states", "program": "our DFT code", "known_error": "In our tests on 61 crystals, our DFT code and VASP agreed within 0.05 eV on a centre and 1 point on a share nine times in ten, but another choice of orbitals often changes a share by 10 to 60% of itself, and typically moves a centre by 0.1 eV, or by 0.3 for an early metal's d and 0.7 for a metal's p."}, "notes": ["Our DFT code projects the states on free atoms' orbitals, made orthogonal by Löwdin's method, and our own script averages over energy, so counts and shares are approximate.", "A shell's centre is the mean energy of the middle 80% of its filled states, over all its element's atoms, and its marks are the means around their 10% and 90% points. Its count includes its share of the bonds, so a formally empty shell has one too.", "Energies are from the Fermi level, and states are counted down to −12 eV, or −17 for Ta 5d. A shell may have gaps between its marks, so its centre is a mean and needn't be a level. Weight in a distant band can pull a mark far out, and the centre too.", "Densities of states are of both spins, and are converged to about 5%, except beside narrow peaks and in dips. Those at the Fermi level are averaged over about 0.1 eV, so beside a steep edge they take in its tail.", "The rest of the states lies in shells that aren't named, such as most elements' outer s, or in no orbital, as between the atoms. Most metals' empty p shells aren't projected on, so their neighbours' counts and shares take in part of that weight.", "These states are calculated without spin–orbit coupling, which would split Ta 5d."], "structure": {"cell": {"a": 6.004}, "sites": [["Ta", "4a", 0, 0, 0], ["Ru", "8c", 0.25, 0.25, 0.25], ["Be", "4b", 0.5, 0.5, 0.5]], "relaxed_in": "r²SCAN", "starting_structure": "a calculated one from the Materials Project"}, "values": {"filled_shells": {"Ta 5d": {"electrons_per_atom": 3.7, "centre_eV": -2.99, "lower_mark_eV": -5.0, "upper_mark_eV": -0.9}, "Ru 4d": {"electrons_per_atom": 7.3, "centre_eV": -2.4, "lower_mark_eV": -4.5, "upper_mark_eV": -0.6}}, "states_at_the_fermi_level_per_eV_per_atom": 0.76, "mean_states_per_eV_per_atom_in_ranges_from_the_fermi_level": {"−1.5 to 0 eV": 1.08, "−0.3 to 0 eV": 0.95, "0 to 0.3 eV": 0.54, "0 to 1.5 eV": 0.17}, "shares_at_the_fermi_level_percent": {"Ru 4d": 66, "Ta 5d": 12, "the rest": 23}, "states_at_the_fermi_level_per_eV_per_atom_of_its_element": {"Ta 5d": 0.36, "Ru 4d": 1.0}}, "ground_state": {"method": "r²SCAN", "program": "our DFT code", "energy_above_hull_meV_per_atom": 64, "magnetic_order": "none"}, "notes_on_the_results": {"notes": ["Within 1.5 eV of the Fermi level the density of states, per eV and atom and averaged over about 0.1 eV, is highest (1.71) at −1.35 eV. It stays above half of that from −2.03 to −0.98 eV, which reaches beyond those 1.5 eV. Within 1.5 eV of the Fermi level it is lowest (0.015) at +1.25 eV.", "The remaining notes are on the crystal's structure and ground state.", "Another structure of this formula, one from OQMD in space group P4/mmm, lies 28 meV per atom below the crystal."]}, "run_times": {"this_property": ["Our DFT code, r²SCAN single point with density of states (4 atoms, 10×10×10 k-mesh, 19×19×19 k-mesh for the density of states): 12 s on 4 vCPUs (Intel Xeon)."]}}